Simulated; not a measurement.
{"formula": "Sm2OS2", "space_group": "P2_1/c", "property": "infrared spectrum", "method": {"name": "r²SCAN, from the harmonic vibrations at Γ and the Born charges", "program": "our DFT code", "known_error": "In our tests of r²SCAN on 200 measured infrared and Raman lines of 41 crystals, half of the frequencies were within 1.6% and nine in ten within 7%, soft ones worst, but no intensity was compared with a measurement; none of those tests used our PAW files with 4f in the core."}, "notes": ["By symmetry, the optical modes are 15Ag + 15Bg, seen in Raman spectra alone; and 14Au + 13Bu, seen in infrared spectra alone.", "Only a few kinds of bond are examined in naming a mode's motion, so it may also stretch others.", "The lines are at their harmonic, transverse frequencies. Stability away from Γ wasn't calculated. Intensities are areas, averaged over directions and for a mole of the formula as it's written. A relative one has the largest as 100, and is null where symmetry forbids the line. Brackets give the direction of the field that is absorbed. Only the main shares of the kinetic energy are given.", "The remaining notes are on the crystal's structure and ground state.", "Sm is calculated as trivalent, with its 4f electrons held in the core, so their moment and levels are left out. Its PAW file is pslibrary's, regenerated with an added f projector that was set by agreement with VASP.", "Sm's empty 4f level may really lie below the conduction band, and narrow the gap.", "The gap in r²SCAN is usually too narrow, unless a real 4f level lies inside it."], "caution": "Some of these results are doubtful; see the notes after them.", "values": {"infrared_active_lines": 27, "strongest_line_cm-1": 421, "its_intensity_km_per_mol": 441, "total_intensity_km_per_mol": 3404, "highest_polar_longitudinal_frequency_cm-1": 481, "lines": [{"frequency_cm-1": 65, "symmetry": "Ag", "relative_intensity": null, "raman_active": true, "kinetic_energy": "Sm 84%"}, {"frequency_cm-1": 68, "symmetry": "Au (∥ b)", "relative_intensity": 0, "raman_active": false, "kinetic_energy": "Sm 87%"}, {"frequency_cm-1": 84, "symmetry": "Ag", "relative_intensity": null, "raman_active": true, "kinetic_energy": "Sm 96%"}, {"frequency_cm-1": 84, "symmetry": "Bg", "relative_intensity": null, "raman_active": true, "kinetic_energy": "Sm 96%"}, {"frequency_cm-1": 84, "symmetry": "Bu (⊥ b)", "relative_intensity": 0, "raman_active": false, "kinetic_energy": "Sm 89%"}, {"frequency_cm-1": 98, "symmetry": "Bg", "relative_intensity": null, "raman_active": true, "kinetic_energy": "Sm 96%"}, {"frequency_cm-1": 100, "symmetry": "Au (∥ b)", "relative_intensity": 0, "raman_active": false, "kinetic_energy": "Sm 96%"}, {"frequency_cm-1": 101, "symmetry": "Ag", "relative_intensity": null, "raman_active": true, "kinetic_energy": "Sm 89%"}, {"frequency_cm-1": 106, "symmetry": "Au (∥ b)", "relative_intensity": 2, "raman_active": false, "kinetic_energy": "Sm 91%"}, {"frequency_cm-1": 112, "symmetry": "Bg", "relative_intensity": null, "raman_active": true, "kinetic_energy": "Sm 93%"}, {"frequency_cm-1": 113, "symmetry": "Au (∥ b)", "relative_intensity": 0, "raman_active": false, "kinetic_energy": "Sm 97%"}, {"frequency_cm-1": 120, "symmetry": "Ag", "relative_intensity": null, "raman_active": true, "kinetic_energy": "Sm 92%"}, {"frequency_cm-1": 126, "symmetry": "Ag", "relative_intensity": null, "raman_active": true, "kinetic_energy": "Sm 97%"}, {"frequency_cm-1": 128, "symmetry": "Bu (⊥ b)", "relative_intensity": 2, "raman_active": false, "kinetic_energy": "Sm 90%"}, {"frequency_cm-1": 132, "symmetry": "Bg", "relative_intensity": null, "raman_active": true, "kinetic_energy": "Sm 96%"}, {"frequency_cm-1": 144, "symmetry": "Bu (⊥ b)", "relative_intensity": 32, "raman_active": false, "kinetic_energy": "Sm 56%, S 43%"}, {"frequency_cm-1": 145, "symmetry": "Ag", "relative_intensity": null, "raman_active": true, "kinetic_energy": "Sm 83%, S 16%"}, {"frequency_cm-1": 159, "symmetry": "Bg", "relative_intensity": null, "raman_active": true, "kinetic_energy": "Sm 88%"}, {"frequency_cm-1": 160, "symmetry": "Au (∥ b)", "relative_intensity": 2, "raman_active": false, "kinetic_energy": "Sm 93%"}, {"frequency_cm-1": 161, "symmetry": "Bu (⊥ b)", "relative_intensity": 43, "raman_active": false, "kinetic_energy": "Sm 53%, S 45%"}, {"frequency_cm-1": 176, "symmetry": "Ag", "relative_intensity": null, "raman_active": true, "kinetic_energy": "S 68%, Sm 31%"}, {"frequency_cm-1": 177, "symmetry": "Bu (⊥ b)", "relative_intensity": 12, "raman_active": false, "kinetic_energy": "Sm 84%, S 16%"}, {"frequency_cm-1": 178, "symmetry": "Au (∥ b)", "relative_intensity": 3, "raman_active": false, "kinetic_energy": "S 84%, Sm 15%"}, {"frequency_cm-1": 185, "symmetry": "Ag", "relative_intensity": null, "raman_active": true, "kinetic_energy": "S 95%"}, {"frequency_cm-1": 186, "symmetry": "Bg", "relative_intensity": null, "raman_active": true, "kinetic_energy": "S 82%, Sm 17%"}, {"frequency_cm-1": 187, "symmetry": "Bu (⊥ b)", "relative_intensity": 60, "raman_active": false, "kinetic_energy": "S 86%"}, {"frequency_cm-1": 199, "symmetry": "Au (∥ b)", "relative_intensity": 95, "raman_active": false, "kinetic_energy": "S 84%"}, {"frequency_cm-1": 203, "symmetry": "Bg", "relative_intensity": null, "raman_active": true, "kinetic_energy": "S 58%, Sm 41%"}, {"frequency_cm-1": 204, "symmetry": "Bu (⊥ b)", "relative_intensity": 71, "raman_active": false, "kinetic_energy": "S 81%, Sm 18%"}, {"frequency_cm-1": 214, "symmetry": "Au (∥ b)", "relative_intensity": 58, "raman_active": false, "kinetic_energy": "S 88%"}, {"frequency_cm-1": 216, "symmetry": "Ag", "relative_intensity": null, "raman_active": true, "kinetic_energy": "S 90%"}, {"frequency_cm-1": 217, "symmetry": "Bg", "relative_intensity": null, "raman_active": true, "kinetic_energy": "S 55%, Sm 42%"}, {"frequency_cm-1": 222, "symmetry": "Bu (⊥ b)", "relative_intensity": 25, "raman_active": false, "kinetic_energy": "S 81%"}, {"frequency_cm-1": 226, "symmetry": "Au (∥ b)", "relative_intensity": 0, "raman_active": false, "kinetic_energy": "S 92%"}, {"frequency_cm-1": 228, "symmetry": "Ag", "relative_intensity": null, "raman_active": true, "kinetic_energy": "S 96%"}, {"frequency_cm-1": 232, "symmetry": "Bu (⊥ b)", "relative_intensity": 52, "raman_active": false, "kinetic_energy": "S 90%"}, {"frequency_cm-1": 233, "symmetry": "Bg", "relative_intensity": null, "raman_active": true, "kinetic_energy": "S 83%"}, {"frequency_cm-1": 251, "symmetry": "Au (∥ b)", "relative_intensity": 0, "raman_active": false, "kinetic_energy": "S 91%"}, {"frequency_cm-1": 257, "symmetry": "Bg", "relative_intensity": null, "raman_active": true, "kinetic_energy": "S 91%"}, {"frequency_cm-1": 267, "symmetry": "Bu (⊥ b)", "relative_intensity": 11, "raman_active": false, "kinetic_energy": "S 88%"}, {"frequency_cm-1": 268, "symmetry": "Ag", "relative_intensity": null, "raman_active": true, "kinetic_energy": "S 94%"}, {"frequency_cm-1": 268, "symmetry": "Bg", "relative_intensity": null, "raman_active": true, "kinetic_energy": "S 89%"}, {"frequency_cm-1": 273, "symmetry": "Ag", "relative_intensity": null, "raman_active": true, "kinetic_energy": "S 91%"}, {"frequency_cm-1": 291, "symmetry": "Au (∥ b)", "relative_intensity": 10, "raman_active": false, "kinetic_energy": "S 85%"}, {"frequency_cm-1": 295, "symmetry": "Bg", "relative_intensity": null, "raman_active": true, "kinetic_energy": "S 91%"}, {"frequency_cm-1": 370, "symmetry": "Au (∥ b)", "relative_intensity": 49, "raman_active": false, "kinetic_energy": "O 86%", "motion": "stretches Sm–O"}, {"frequency_cm-1": 370, "symmetry": "Bg", "relative_intensity": null, "raman_active": true, "kinetic_energy": "O 88%", "motion": "stretches Sm–O"}, {"frequency_cm-1": 372, "symmetry": "Ag", "relative_intensity": null, "raman_active": true, "kinetic_energy": "O 95%", "motion": "stretches Sm–O"}, {"frequency_cm-1": 374, "symmetry": "Bu (⊥ b)", "relative_intensity": 88, "raman_active": false, "kinetic_energy": "O 90%", "motion": "stretches Sm–O"}, {"frequency_cm-1": 397, "symmetry": "Ag", "relative_intensity": null, "raman_active": true, "kinetic_energy": "O 91%", "motion": "stretches Sm–O"}, {"frequency_cm-1": 406, "symmetry": "Au (∥ b)", "relative_intensity": 36, "raman_active": false, "kinetic_energy": "O 86%", "motion": "stretches Sm–O"}, {"frequency_cm-1": 410, "symmetry": "Bg", "relative_intensity": null, "raman_active": true, "kinetic_energy": "O 87%", "motion": "stretches Sm–O"}, {"frequency_cm-1": 421, "symmetry": "Bu (⊥ b)", "relative_intensity": 100, "raman_active": false, "kinetic_energy": "O 90%", "motion": "stretches Sm–O"}, {"frequency_cm-1": 451, "symmetry": "Au (∥ b)", "relative_intensity": 17, "raman_active": false, "kinetic_energy": "O 93%", "motion": "stretches Sm–O"}, {"frequency_cm-1": 452, "symmetry": "Bu (⊥ b)", "relative_intensity": 5, "raman_active": false, "kinetic_energy": "O 93%", "motion": "stretches Sm–O"}, {"frequency_cm-1": 458, "symmetry": "Ag", "relative_intensity": null, "raman_active": true, "kinetic_energy": "O 93%", "motion": "stretches Sm–O"}, {"frequency_cm-1": 505, "symmetry": "Bg", "relative_intensity": null, "raman_active": true, "kinetic_energy": "O 98%", "motion": "stretches Sm–O"}]}, "structure": {"cell": {"a": 8.442, "b": 7.071, "c": 6.998, "beta": 99.01}, "sites": [["Sm", "4e", 0.079, 0.1389, 0.3173], ["Sm", "4e", 0.362, 0.5549, 0.249], ["O", "4e", 0.117, 0.0875, 0.6493], ["S", "4e", 0.1777, 0.6401, 0.5681], ["S", "4e", 0.4224, 0.2237, 0.4706]], "relaxed_in": "r²SCAN", "starting_structure": "a calculated one from the Materials Project"}, "ground_state": {"method": "r²SCAN", "program": "our DFT code", "energy_above_hull_meV_per_atom": 4, "magnetic_order_without_4f_moments": "none"}, "notes_on_the_results": {"notes": ["The second strongest line, at 199 cm⁻¹, is 95% as strong as the strongest, so a small error could make them change places.", "The Born charges, as means over directions and each element's atoms, are 4.00 for Sm, −2.93 for O and −2.54 for S.", "The remaining notes are on the crystal's structure and ground state.", "Learned potentials relaxed some other structures of this formula and put them higher, and DFT didn't calculate them, so one may still be lower."]}, "run_times": {"this_property": ["Our DFT code, r²SCAN DFPT Γ-point phonons, permittivity and Born charges with their ground state (20 atoms, 40 k-points, 192-point k-mesh for the field's response in a reduced basis): 7.2 min on 16 vCPUs (AMD EPYC)."]}}